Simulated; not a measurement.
{"formula": "Nb4VMo", "space_group": "P-3m1", "property": "plasma frequency and Fermi velocity", "method": {"name": "r²SCAN", "program": "The DFT code and BoltzTraP2 26.3.1", "known_error": "In our tests on 28 metals, its plasma frequencies missed the measured ones by 13% in the median and were mostly too high, most of all in the magnets Fe and FeSn, at 1.7 and 2.6 times the measured."}, "notes": ["BoltzTraP2 interpolated the bands from 4446 irreducible k-points. The sums over the Fermi surface are at 300 K, without spin–orbit coupling. The plasma frequency is Drude's, unscreened. All electrons are taken to have one mean free path λ, which isn't calculated. Correlations that make electrons heavier are left out.", "These are the figures of the magnetic order that is given, and can change much with that order.", "The remaining notes are on the crystal's structure and ground state.", "r²SCAN can give a metal moments that are too large, or that the real one lacks, and can choose the wrong order."], "caution": "The crystal's structure or ground state is in some doubt; see the notes after the results.", "structure": {"cell": {"a": 4.534, "c": 5.695}, "sites": [["Nb", "2d", "1/3", "2/3", 0.1583], ["Nb", "2d", "1/3", "2/3", 0.6646], ["V", "1a", 0, 0, 0], ["Mo", "1b", 0, 0, 0.5]], "relaxed_in": "r²SCAN", "starting_structure": "a calculated one from the Alexandria database"}, "values": {"plasma_frequency_eV": 6.3, "rms_fermi_velocity_1e5_m_per_s": 5.0, "resistivity_times_mean_free_path_1e-16_ohm_m2": 6.77, "lowest_plasma_frequency_eV": 6.2, "highest_plasma_frequency_eV": 6.5, "resistivity_times_mean_free_path_along_best_axis_1e-16_ohm_m2": 6.47, "resistivity_times_mean_free_path_along_worst_axis_1e-16_ohm_m2": 6.93, "spin_polarisation_of_current_percent": 1}, "ground_state": {"method": "r²SCAN", "program": "dft", "energy_above_hull_meV_per_atom": 65, "magnetic_order": "ferromagnetic", "kind_of_order_is_decided_in_this_method": false}, "notes_on_the_results": {"notes": ["The plasma frequency is 6.20 eV in the ab plane and 6.50 along c, with a root mean square of 6.30.", "The resistivity times λ is 6.93 × 10⁻¹⁶ Ω m² in the ab plane and 6.47 along c, with a harmonic mean of 6.77.", "The mean plasma frequency is 4.47 eV for the majority spin and 4.44 eV for the minority spin, which add in squares. In these sums the two spins have 0.45 and 0.57 states per eV and atom, with root-mean-square velocities of 5.34 and 4.71 × 10⁵ m/s. With one relaxation time, the current's spin polarisation is 1%, in favour of the majority spin.", "The remaining notes are on the crystal's structure and ground state.", "The magnetic order is undecided, since the lowest states are too close to rank with confidence."]}, "run_times": {"this_property": ["r²SCAN single point with band energies, 14 runs (6 atoms, 1,152 k-points, spin-polarised): from 12 s (bands at 94 k-points) to 25 s (bands at 889 k-points) on 16 vCPUs (AMD EPYC), summing to 4.4 min.", "BoltzTraP2, band interpolation and Boltzmann transport, 4 runs (6 atoms, 13 bands): from 23 s (94 irreducible k-points) to 37 s (1,661 irreducible k-points) on 4 vCPUs (AMD EPYC), summing to 1.9 min.", "BoltzTraP2, band interpolation and Boltzmann transport (6 atoms, 13 bands, 4,446 irreducible k-points): 91 s on 32 vCPUs (Intel Xeon).", "Together these used 2.1 vCPU-hours."]}}